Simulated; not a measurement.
{"formula": "CaNpZr2O8", "space_group": "Cmmm", "property": "magnetic ground state among collinear orders", "method": {"name": "r²SCAN", "program": "dft", "known_error": "On compounds of Ce, Yb and the actinides in our tests, it told rightly whether a magnet has a net moment or is an antiferromagnet in 29 of 41, and gave moments to 30 of 43 that have no magnetic order."}, "notes": ["The moments are spins alone, and a site's is that within a sphere whose radius is about 0.4 of its atom's shortest bond.", "A label such as O2 counts that element's sites, in the structure's order.", "The values with spin–orbit coupling rest on a further run, with no atom moved and the spins started along c. All the others leave it out. A small change in an actinide's spin doesn't show that the coupling matters little.", "A partly filled 5f shell has several states in r²SCAN, and a calculation can end in one that is up to 0.1 eV per atom above the lowest, with another gap and another ranking of the magnetic orders.", "The moments on neptunium are the spins alone, without the orbital moment, which opposes the spin and is usually as large or larger. The real moments on neptunium, and their order, may be quite different, or they may vanish.", "r²SCAN puts the filled 5f levels of neptunium too high and the empty ones too low, so the real gap may be much wider than r²SCAN's, as it was by 1.5 to 2 eV in our tests of three dioxides.", "With spin–orbit coupling a gap in r²SCAN is usually too narrow, so it needn't be nearer the real one than the gap without."], "caution": "Some of these results are doubtful; see the notes after them.", "values": {"magnetic_order": "antiferromagnetic", "kind_of_order_is_decided_in_this_method": true, "net_moment_μB_per_formula_unit": 0.0, "site_moments_μB": {"Np": [1.01, -1.01], "O2": [0.03, -0.03], "O3": [0.04, -0.04]}, "with_spin_orbit": {"sizes_of_spin_moments_μB": {"Np": 0.93}}, "without_it_on_the_same_k_points": {"sizes_of_spin_moments_μB": {"Np": 1.01}}, "list_of_orders": [{"order": "the ground state's order (spins opposed in half of the Np–Np pairs at 4.97 Å and none at 6.66 Å)", "energy_meV_per_magnetic_atom": -1.1}, {"order": "spins opposed in half of the Np–Np pairs at 4.97 Å and all at 6.66 Å", "energy_meV_per_magnetic_atom": -1.1}, {"order": "spins opposed in all of the Np–Np pairs at 4.97 Å and all at 6.66 Å", "energy_meV_per_magnetic_atom": -0.1}, {"order": "spins opposed in none of the Np–Np pairs at 4.97 Å and all at 6.66 Å", "energy_meV_per_magnetic_atom": 0.0}, {"order": "parallel spins", "energy_meV_per_magnetic_atom": 0}]}, "structure": {"cell": {"a": 6.983, "b": 7.069, "c": 6.657}, "sites": [["Ca", "2a", 0, 0, 0], ["Np", "2d", 0, 0, 0.5], ["Zr", "4l", 0, 0.5, 0.2417], ["O", "4i", 0, 0.321, 0], ["O", "4j", 0, 0.3035, 0.5], ["O", "8o", 0.1994, 0, 0.2777]], "relaxed_in": "r²SCAN", "starting_structure": "a calculated one from the Alexandria database"}, "ground_state": {"method": "r²SCAN", "program": "dft", "energy_above_hull_meV_per_atom": 83}, "notes_on_the_results": {"notes": ["By their coarse meshes of k-points, the list's energies can be several meV off.", "Spins are opposed in half of the Np–Np pairs at 4.97 Å and in none at 6.66 Å. The spins form alternating (110) layers, 5.0 Å apart.", "This is the lowest state found from seven collinear starts. The list's distances and energies, per Np, are from rougher runs with fewer k-points, on the structure relaxed from parallel spins. With the full k-points, and relaxed only where that promised a gain, this state lies 1.1 meV per Np below parallel spins. Relaxing this order promised next to no gain, so its structure is the one to which the parallel start relaxed. The list leaves out further states, from +0.4 up."]}}